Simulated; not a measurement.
{"title": "Diffusion of Na through ε-TaN, by Ta vacancies", "series": ["Guests in ε-TaN, on the Ta site", "Na in conducting nitrides, on a metal's site"], "method": "Plane-wave PAW DFT in our DFT code, in a neutral periodic cell of the ideal crystal, of fixed size, at 0 K, with no zero-point energy or spin–orbit coupling. The learned potential PET-OMat-S 1.0 proposed starting structures, and gives none of the values. r²SCAN relaxed them with quicker settings: a 2×2×2 k-mesh, a smearing of 0.2 eV, coarser grids, larger cores for a host's late metals, and plane waves that fade out around 390 eV. r²SCAN's energies are single points at those structures, on a 5×4×4 mesh (interpolated from a coarser one) with that cutoff at 510 eV and a search for lower electronic and magnetic states, and are extrapolated from a smearing of 0.1 eV to none. PBEsol, RPBE and optB86b-vdW gave single points on the coarse mesh, with spin only where r²SCAN has moments and with those structures stretched to each one's own lattice, and take r²SCAN's correction for the mesh. Tantalum has 13 valence electrons.", "search": "The potential found 26 forms and tried 115 paths between them. r²SCAN then made 17 relaxations, screened the saddles that could matter by single points, and made 10 climbing-image elastic bands, from bent starts. No saddle's vibrations were calculated. The search allows one vacancy, within 6.1 Å of the guest, and at most one host atom on a wrong site, so it leaves out clusters of vacancies. This is diffusion through the perfect lattice, while in a real film grain boundaries are often much faster.", "definitions": "The migration barrier is the highest saddle of the lowest path found on which the guest can travel without end, over the defect's lowest form. The pair has to travel as a whole, so the vacancy must also get round the guest, or leave it and come back. A binding energy is positive where the two attract. The activation energies are the highest saddle over the lone guest on its site, with and without the cost of making the vacancy, and hold at low temperature while few guests are paired. But where a vacancy costs less than the binding energy, most guests on these sites are paired in equilibrium, so the one with equilibrium vacancies counts from the pair, and equals the migration barrier. Clusters aren't allowed for. A guest that prefers another sort of site has to pay that difference too. A removed host atom goes to a reservoir at either of two limits. Each is where the host meets that pure element (body-centred cubic Ta; N₂ gas) or, if that comes first, where the other element's vacancies cost nothing. Each method has its own limits, which are named as in r²SCAN. These are outer bounds, which ignore antisites, the host's other compounds and any that the guest would form. A relaxation volume is by how much the defect would swell the crystal at a fixed shape (which the bulk modulus also assumes), and directions are on the conventional cell's three axes.", "known_errors": "Against measurements, the main method's activation energies with equilibrium vacancies, taken at a pure element's chemical potential or midway between the two and not at these records' narrower limits, were 51% off on average (2.25 eV, and at worst 101% too high, for Mo in MoSi₂) for 10 cases in TiC, ZrC, NbC, NiAl, MoSi₂, TiSi₂, CoSi₂ and TiN, and 9 were too high. That misses our mark for the values. The other functionals erred alike. The cell's size and the search's limits explain a part. The rest, which wasn't tested, is probably that real samples are off stoichiometry, and diffuse by clusters of defects or along boundaries. So diffusion in a real film may be many decades faster. The barrier wasn't checked apart from the other terms. In tests, a final mesh 1.6 times as dense moved 9 barriers by 0.01 eV on average (0.4% of their size, and 0.03 eV at most), and 21 vacancies' formation energies by 0.03 eV on average (1.4% of their size, and 0.13 eV at most). Cells of twice the size moved 14 barriers by 0.09 eV on average (3.0% of their size, and 0.39 eV at most), and 12 vacancies' formation energies by 0.07 eV on average (2.3% of their size, and 0.29 eV at most). VASP in our DFT code's place moved 7 barriers by 0.01 eV on average (0.3% of their size, and 0.02 eV at most), and 4 vacancies' formation energies by 0.01 eV on average (0.3% of their size, and 0.02 eV at most). The search can miss a lower path or form. Of 53 routes that a test searched again, twice as hard and with other potentials, 4 ended with a saddle or a resting form over 0.1 eV lower, and 2 with one that much higher, by up to 23% of the barrier. Binding energies are less sure in proportion. The denser mesh moved 7 of them by 0.03 eV on average (9% of their size, and 0.06 eV at most), and the larger cells moved 10 by 0.04 eV (10%, and 0.14 eV at most).", "host": {"name": "ε-TaN", "structure": "the hexagonal ε phase", "space_group": "P-62m (189)", "r²SCAN lattice constants, Å": [5.201, 5.201, 2.909], "r²SCAN bulk modulus, GPa": 324, "supercell": "270 sites, at least 14.55 Å from their images", "formation energy, eV per atom": {"r²SCAN": -1.35, "PBEsol": -1.34, "RPBE": -0.98, "optB86b-vdW": -1.34}, "r²SCAN mean Bader charges, e": {"Ta": 1.72, "N": -1.72}, "r²SCAN chemical potentials, in eV from the pure elements'": {"Ta-rich": {"Ta": 0.0, "N": -2.7}, "N-rich": {"Ta": -2.7, "N": 0.0}}}, "values": {"migration barrier, eV": {"r²SCAN": 4.0, "PBEsol": 4.1, "RPBE": 3.77, "optB86b-vdW": 3.98}, "vacancy's formation energy, eV": {"against pure Ta": {"r²SCAN": 2.78, "PBEsol": 2.95, "RPBE": 2.15, "optB86b-vdW": 2.82}, "Ta-rich": {"r²SCAN": 2.78, "PBEsol": 2.95, "RPBE": 2.15, "optB86b-vdW": 2.82}, "N-rich": {"r²SCAN": 0.08, "PBEsol": 0.26, "RPBE": 0.19, "optB86b-vdW": 0.14}}, "activation energy with equilibrium vacancies, eV": {"Ta-rich": {"r²SCAN": 7.33, "PBEsol": 7.56, "RPBE": 6.38, "optB86b-vdW": 7.3}, "N-rich": {"r²SCAN": 4.63, "PBEsol": 4.87, "RPBE": 4.41, "optB86b-vdW": 4.62}}, "binding energy of the lowest pair, eV": {"r²SCAN": -0.55, "PBEsol": -0.51, "RPBE": -0.46, "optB86b-vdW": -0.5}, "activation energy at a fixed concentration of vacancies, eV": {"r²SCAN": 4.55, "PBEsol": 4.61, "RPBE": 4.23, "optB86b-vdW": 4.48}, "the path's highest hop that moves the guest": {"in which": "the guest moves 2.62 Å", "its top over the lowest pair, eV": {"r²SCAN": 1.36, "PBEsol": 1.35, "RPBE": 1.15, "optB86b-vdW": 1.34}}, "directions": "That barrier is for travel within the (0 0 1) plane or any equivalent. A vacancy that goes further than 6.1 Å from the guest wasn't tried, and might open more directions at that barrier.", "migration barrier in all three dimensions (an upper bound), eV": {"r²SCAN": 4.45, "PBEsol": 4.53, "RPBE": 4.15, "optB86b-vdW": 4.39}, "agreement": "r²SCAN, PBEsol, RPBE and optB86b-vdW put the migration barrier from 3.77 to 4.10 eV, a spread of 8% of r²SCAN's value."}, "rates": {"about": "Each is log₁₀ of a rate in s⁻¹, as ν exp(−E/kT) with that functional's energy. ν is 3.5 THz, the frequency in a sine-shaped well of the limiting hop's r²SCAN height, length and mass. That leaves out the entropy and the number of equivalent hops, which can add two or more decades, and an error of 0.1 eV is 0.75 decades at 400 °C.", "one pair's passages over the highest saddle": {"100 °C": {"r²SCAN": -41.5, "PBEsol": -42.9, "RPBE": -38.3, "optB86b-vdW": -41.2}, "400 °C": {"r²SCAN": -17.4, "PBEsol": -18.2, "RPBE": -15.6, "optB86b-vdW": -17.3}, "800 °C": {"r²SCAN": -6.2, "PBEsol": -6.7, "RPBE": -5.1, "optB86b-vdW": -6.1}}}, "the lowest form, in r²SCAN": {"form": "The guest is on a site of Ta, 0.02 Å from its centre. Empty site: Ta (5.9 Å from the guest).", "guest's nearest atoms' distances, Å": {"N": [2.24, 2.24, 2.25, 2.25, 2.25, 2.27], "Ta": [2.87, 2.87]}, "guest's Bader charge, e": 0.82, "guest's Bader volume, Å³": 6.0, "guest's moment, μB": 0.0, "relaxation volume, Å³": -2.2, "atoms around the guest (x y z from it, Å)": "N -1.06 1.26 1.53; N 1.64 0.28 -1.51; N -0.55 -1.57 -1.51; N 1.64 0.28 1.52; N -0.55 -1.57 1.52; N -1.07 1.28 -1.53; Ta 0.00 0.00 -2.87; Ta 0.01 -0.01 2.87; Ta -2.57 1.48 0.00; Ta 2.59 1.46 0.00; Ta -0.01 -2.98 0.00; Ta -0.01 2.98 1.47; Ta -2.57 -1.52 -1.45; Ta -2.57 -1.52 1.46; Ta 2.60 -1.49 -1.45; Ta -0.02 3.01 -1.44; Ta 2.60 -1.49 1.46"}, "the highest saddle, in r²SCAN": {"on a hop in which": "an atom of Ta moves 2.87 Å", "that atom's nearest atoms' distances, Å": {"N": [1.93, 1.93, 2.47, 2.47]}, "guest's nearest atoms' distances, Å": {"N": [2.2, 2.21, 2.29, 2.29, 2.33, 2.33]}, "guest's Bader charge, e": 0.83, "guest's Bader volume, Å³": 6.3, "guest's moment, μB": 0.0, "relaxation volume, Å³": 2.9, "atoms around the guest (x y z from it, Å)": "N -0.61 -1.34 1.64; N -0.61 -1.34 -1.64; N 1.65 0.45 -1.52; N 1.65 0.45 1.52; N -1.05 1.44 1.51; N -1.05 1.44 -1.51; Ta 0.00 0.18 2.88; Ta 0.00 0.18 -2.88; Ta -2.55 1.67 0.00; Ta 2.59 1.63 0.00; Ta -2.54 -1.33 1.47; Ta -2.54 -1.33 -1.47; Ta 2.65 -1.28 1.50; Ta 2.65 -1.28 -1.50; Ta 0.00 3.16 1.46; Ta 0.00 3.16 -1.46"}, "path": {"about": "Energies here are r²SCAN's with the quicker settings, over form A, which is the lowest with the final ones. These hops can be repeated without end, and each round advances the guest by 2.6 Å along [0 1 0] on average.", "forms": {"A": {"energy, eV": 0.0, "form": "The guest is on a site of Ta, 0.02 Å from its centre. Empty site: Ta (5.9 Å from the guest)."}, "B": {"energy, eV": 0.03, "form": "The guest is on a site of Ta, 0.01 Å from its centre. Empty site: Ta (6.0 Å from the guest)."}, "C": {"energy, eV": 0.15, "form": "The guest is on a site of Ta, 0.03 Å from its centre. Empty site: Ta (5.2 Å from the guest)."}, "D": {"energy, eV": 0.57, "form": "The guest is on a site of Ta, 0.19 Å from its centre. Empty site: Ta (2.8 Å from the guest)."}, "E": {"energy, eV": 0.17, "form": "The guest is on a site of Ta, 0.0 Å from its centre. Empty site: Ta (5.2 Å from the guest)."}}, "hops": [{"from": "B", "to": "C", "in which": "an atom of Ta moves 2.83 Å", "top, eV": 3.56}, {"from": "C", "to": "D", "in which": "an atom of Ta moves 2.87 Å", "top, eV": 3.73}, {"from": "D", "to": "D", "in which": "the guest moves 2.62 Å", "top, eV": 1.37}, {"from": "D", "to": "E", "in which": "an atom of Ta moves 2.87 Å", "top, eV": 3.99}, {"from": "E", "to": "B", "in which": "an atom of Ta moves 2.87 Å", "top, eV": 3.53}]}, "run_times": ["r²SCAN relaxation of the perfect supercell, in our DFT code (270 atoms): 568 s on 16 vCPUs (AMD EPYC).", "r²SCAN single points at the full cutoff, on the fine mesh with a search for lower electronic states, and on the coarse mesh, in our DFT code, 2 runs (269 to 270 atoms): 63 to 91 s each on one H200.", "single points in PBEsol, RPBE, optB86b-vdW, in our DFT code, 3 runs (269 to 270 atoms): 1,193 to 4,323 s each on 8 vCPUs (AMD EPYC, Intel Xeon).", "relaxations of a reference crystal or molecule in each functional, in our DFT code, 8 runs (1 to 6 atoms): 5 to 84 s each on 8 vCPUs (AMD EPYC, Intel Xeon).", "a search for forms and paths with the learned potential PET-OMat-S 1.0, which only proposes structures (269 atoms): 2,465 s on 8 vCPUs (Intel Xeon).", "a stretch of the search for the lowest path, which is many r²SCAN relaxations and elastic bands, in our DFT code, 5 runs (269 atoms): 2,721 to 10,194 s each on 16 vCPUs (AMD EPYC, Intel Xeon).", "a stretch of the search for the lowest path, which is many r²SCAN relaxations and elastic bands, in our DFT code (269 atoms): 588 s on one H100.", "r²SCAN single points at the full cutoff, on the fine mesh with a search for lower electronic states, and on the coarse mesh, in our DFT code, 10 runs (269 to 270 atoms): 76 to 131 s each on one H100.", "single points in PBEsol, RPBE, optB86b-vdW, in our DFT code (269 atoms): 249 s on one H100.", "a search for single sites' forms with the learned potential PET-OMat-S 1.0, which only proposes structures, 2 runs (269 to 270 atoms): 249 to 2,452 s each on 4 vCPUs (Intel Xeon).", "r²SCAN relaxations of one site, in our DFT code, 2 runs (269 to 270 atoms): 1,953 to 4,056 s each on 8 vCPUs (AMD EPYC, Intel Xeon)."]}